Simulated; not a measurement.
{"formula": "HgIn2Se4", "space_group": "I-4", "property": "relaxed structure and ground state", "method": {"name": "r²SCAN0", "program": "dft", "in_general": "The crystal is relaxed with density functional theory in a plane-wave PAW code, using r²SCAN0, a hybrid of r²SCAN with a quarter of exact exchange, with spin. DFT starts from a learned potential's guess (PET-MAD or PET-OMat) where that lies near the starting structure, and from the starting structure too where the guess goes far. A few collinear magnetic orders are tried wherever a moment survives, and the relaxation keeps the starting symmetry unless such an order lowers it. All this is at 0 K, for perfectly ordered crystals, without zero-point energy, spin–orbit coupling, a Hubbard U or long-range dispersion forces. Here r²SCAN relaxes each crystal first and searches its magnetic orders. r²SCAN0 then relaxes it again on a coarser k-mesh, and its energy is corrected to the usual mesh by the change that r²SCAN shows between the two. In HSE06, where we tested it, that leaves an error of about 2 meV per atom in an insulator, and up to 20 in a metal. Where both functionals give a crystal no moments and a gap of over 0.15 eV, and r²SCAN shows that the coarser mesh displaces its structure, that is corrected in the same way."}, "values": {"volume_Å3_per_atom": 29.06, "density_g_per_cm3": 6.09, "formation_energy_eV_per_atom": -0.685, "band_gap_eV": 2.36, "least_direct_gap_eV": 2.36, "magnetic_order": "none"}, "structure": {"cell": {"a": 5.92, "c": 11.611}, "sites": [["Hg", "2a", 0, 0, 0], ["In", "2b", 0, 0, 0.5], ["In", "2c", 0, 0.5, 0.25], ["Se", "8g", 0.2282, 0.2602, 0.6361]], "relaxed_in": "r²SCAN0", "starting_structure": "a measured one from the Crystallography Open Database", "before_relaxation": {"space_group": "I-4", "cell": {"a": 5.764, "c": 11.8}, "sites": [["Hg", "2a", 0, 0, 0], ["In", "2b", 0, 0, 0.5], ["In", "2c", 0, 0.5, 0.25], ["Se", "8g", 0.23, 0.27, 0.637]]}}, "measured": ["Measured at an unlisted temperature: a = 5.764 Å and c = 11.800 Å (Hahn et al., Zeitschrift für anorganische und allgemeine Chemie 279, 241, 1955; COD 1537377). The relaxed volume is 3.8% larger. In the measured cell, the relaxed fractional coordinates put every atom within 0.06 Å of its measured place."], "notes_on_the_results": {"notes": ["Relaxed HgIn₂Se₄: space group I-4, 7 atoms in the primitive cell, 29.06 Å³ per atom, 6.09 g/cm³", "Neighbours: Hg has 4 Se at 2.66 Å [HgSe₄ tetrahedron]. In1 has 4 Se at 2.59 Å [InSe₄ tetrahedron, angles 105 to 112°]. In2 has 4 Se at 2.59 Å [InSe₄ tetrahedron, angles 105 to 119°]. Se has 2 In at 2.59 Å and 1 Hg at 2.66 Å.", "Formation energy: −0.685 eV per atom, from bcc Hg (space group Im-3m; r²SCAN0 puts this form 18 meV per atom lower than α-Hg), tetragonal In (space group I4/mmm) and trigonal Se (space group P3_121).", "Magnetism: no moments.", "r²SCAN had relaxed the crystal to 29.42 Å³ per atom.", "Band gap (r²SCAN0): 2.36 eV, direct, at Γ. On this structure r²SCAN's gap is 1.11 eV, and direct."]}, "run_times": {"this_calculation": ["r²SCAN single point, 4 runs (7 atoms): from 7 s (32 k-points) to 19 s (4×4×4 k-mesh, spin-polarised) on 4 vCPUs (Intel Xeon), summing to 54 s.", "r²SCAN relaxation (7 atoms, 4×4×4 k-mesh, 3 steps): 12 s on 4 vCPUs (Intel Xeon).", "r²SCAN0 relaxation (7 atoms, 32 k-points, 4 steps): 36 s on 16 vCPUs (Intel Xeon).", "r²SCAN single point with band energies, 2 runs (7 atoms, 4×4×4 k-mesh): 18 s (bands at 3 k-points) and 44 s (bands at 62 k-points) on 4 vCPUs (Intel Xeon).", "r²SCAN0 single point with band energies (7 atoms, 75 k-points, bands at 1 k-point): 1.9 min on 16 vCPUs (Intel Xeon).", "Together these used 49 vCPU-minutes."]}}